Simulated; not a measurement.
{"formula": "RbK2TbV2O8", "space_group": "P-3m1", "property": "surface energy and band edges", "of": {"face": "(0 1 -1 2)", "termination": "O, with KO at 0.98 Å beneath it as cut"}, "method": {"name": "r²SCAN on a slab, with HSE06 for the band edges that are marked so", "program": "our DFT code", "known_error": "In our tests on ten faces, ionisation energies were on average 0.4 eV off in HSE06 and 0.8 in r²SCAN, and up to 1.1 and 1.7 too low (MgO), and seven faces' affinities 0.3 and 0.4 eV off on average, and up to 0.9 and 1.2; the surface energy is untested."}, "notes": ["The band edges are the crystal's own, and leave out the face's states in the gap.", "The cut isn't flat, but goes round some atoms.", "The cut breaks 15.7 K–O (2.59 to 3.22 Å), 10.5 Rb–O (3.07 to 3.44 Å) and 2.6 Tb–O (2.26 Å) bonds per nm², for the two new faces together.", "The band edges leave out the 4f levels of Tb, which may really lie in the gap and set the ionisation energy or the affinity.", "The slab is bare and stoichiometric. A learned potential (PET-OMat) chose its cut and starting positions, from which r²SCAN relaxed it, with its middle held. A reconstruction may have been missed.", "The remaining notes are on the crystal's structure and ground state.", "Tb is calculated as trivalent, with its 4f electrons held in the core, so their moment and levels are left out. Its PAW file is pslibrary's, regenerated with an added f projector that was set by agreement with VASP.", "Tb's filled 4f level can really lie above the anions' bands, and narrow the gap greatly.", "The gap in r²SCAN is usually too narrow, unless a real 4f level lies inside it."], "structure": {"cell": {"a": 5.954, "c": 7.637}, "sites": [["Rb", "1a", 0, 0, 0], ["K", "2d", "1/3", "2/3", 0.3112], ["Tb", "1b", 0, 0, 0.5], ["V", "2d", "1/3", "2/3", 0.7561], ["O", "2d", "1/3", "2/3", 0.9719], ["O", "6i", 0.176, 0.824, 0.6759]], "relaxed_in": "r²SCAN", "starting_structure": "a measured one from the Crystallography Open Database", "slab": {"atoms": 84, "thickness_A": 18.4, "surface_cell": {"a": 5.95, "b": 12.83, "gamma": 90.0}}}, "values": {"surface_energy_J_per_m2": 0.53, "ionisation_energy_eV": 6.74, "electron_affinity_eV": 2.94, "ionisation_energy_hse06_eV": 7.47, "electron_affinity_hse06_eV": 2.49, "gap_at_face_eV": 3.33, "filled_surface_states_above_valence_top_eV": 0.47, "tensile_surface_stress_averaged_over_directions_N_per_m": 0.3, "outer_atoms_move_out_from_slab_middle_A": {"O": -0.08}}, "ground_state": {"method": "r²SCAN", "program": "our DFT code", "energy_above_hull_meV_per_atom": 0, "magnetic_order_without_4f_moments": "none"}, "run_times": {"this_property": ["The learned potential PET-OMat, first guess at the structure, which DFT may not use (14 atoms): 9 s on 4 vCPUs (Intel Xeon).", "The learned potential PET-OMat, screening and relaxations of candidate slabs, 3 runs (at most 128 atoms): from 2.3 min (1 face) to 10 min (12 faces) on 16 vCPUs, summing to 17 min.", "Our DFT code, r²SCAN relaxation in a fixed cell, 6 runs (cell with vacuum): from 22 s (56 atoms, 6 k-points, 5 steps) to 5.3 min (140 atoms, 4 k-points, 20 steps) on 16 vCPUs, summing to 10 min.", "Our DFT code, r²SCAN single point, 5 runs: from 7 s (14 atoms, 64 k-points) to 83 s (56 atoms, 8 k-points, cell with vacuum) on 4 vCPUs (Intel Xeon), summing to 3.7 min.", "Our DFT code, r²SCAN single point, 7 runs (cell with vacuum): from 21 s (84 atoms, 4 k-points) to 1.7 min (140 atoms, 6 k-points) on 16 vCPUs, summing to 6.1 min.", "Our DFT code, r²SCAN single point with band energies, 3 runs (cell with vacuum): from 78 s (84 atoms, 8 k-points, bands at 18 k-points) to 5.9 min (140 atoms, 6 k-points, bands at 14 k-points) on 16 vCPUs (Intel Xeon), summing to 8.9 min.", "Our DFT code, r²SCAN single point with band energies (14 atoms, 36 k-points, bands at 1 k-point): 10 s on 4 vCPUs (Intel Xeon).", "Our DFT code, HSE06 single point with band energies (14 atoms, 36 k-points, bands at 2 k-points): 42 s on 16 vCPUs (Intel Xeon).", "Our DFT code, HSE06 single point, 2 runs (56 atoms, cell with vacuum): 38 min (6 k-points) and 50 min (3 k-points) on 16 vCPUs (Intel Xeon).", "Our DFT code, HSE06 single point (84 atoms, 4 k-points, cell with vacuum): 91 min on 32 vCPUs (AMD EPYC).", "Together these used 84 vCPU-hours.", "These runs were for 3 cuts of its faces together."]}}